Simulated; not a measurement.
{"formula": "La5AuTe4", "space_group": "I4/m", "property": "optical response and colour of a metal", "method": {"name": "r²SCAN+rVV10", "program": "dft", "known_error": "In our tests on 21 metals, its reflectance near 633 nm missed the measured one by 4 percentage points in the median, but by 19 to 28 in copper, TiN and AuAl₂, and in an earlier test by 38 in VN."}, "notes": ["The spectrum is that of independent particles, without local fields or spin–orbit coupling. The free electrons' damping isn't calculated, but taken as 0.1 eV. The transitions between bands are smeared by 0.1 eV, and their lifetimes, which would smooth peaks and dips, are left out.", "A reflectance is a flat surface's at normal incidence, and the colour is that of its mirror reflection in daylight. They and ε are means over polarisations. The film is free-standing and has that mean ε, and the sunlight is AM1.5G. The sphere is far smaller than the wavelength, and a value for a range is a mean over photon energy. The dip is the lowest clear local minimum from 390 to 750 nm, and its place is only rough.", "r²SCAN+rVV10 misplaces the f levels of La, so the transitions from or to them are unreliable.", "The lowest plasmon is taken as the first energy at which ε₁ rises through zero with an ε₂ under 2, or under 5 if that zero is sharp. The strongest peak of energy loss can lie far higher. Over 8 eV ε₁ often grazes zero, so the plasmon can be many eV wide, and another zero could have counted. Its energy hasn't been tested against measurement."], "values": {"unscreened_plasma_energy_of_free_electrons_eV": 1.66, "least_unscreened_plasma_energy_over_polarisations_eV": 1.12, "polarisation_of_plasmon_and_onset": "across c", "lowest_plasmon_eV": 10.65, "interband_onset_eV": null, "reflectance_percent": {"450 nm": 23, "550 nm": 18, "633 nm": 27, "650 nm": 31}, "permittivity_at_633_nm": {"ε1": 0.12, "ε2": 3.9}, "dip_in_reflectance": {"wavelength_nm": 540, "reflectance_percent": 18}, "interband_ε2": {"0.5 eV": 42, "0.75 eV": 41, "1 eV": 28, "1.25 eV": 14, "1.5 eV": 8.7, "2 eV": 3.7, "3 eV": 4.7, "5 eV": 8.2}, "colour_CIELAB": {"L*": 52, "a*": 10, "b*": -4, "C*": 11}, "sunlight_absorbed_by_an_opaque_piece_percent": 57, "daylight_through_a_10_nm_film_percent": 68, "width_of_hyperbolic_range_eV": 0.0, "absorption_of_a_small_sphere_in_water_um2_per_um3": {"400 to 700 nm": 18, "700 to 1350 nm": 14}, "mean_interband_ε2_from_800_to_2500_nm": 26}, "structure": {"cell": {"a": 10.124, "c": 6.449}, "sites": [["La", "2a", 0, 0, 0], ["La", "8h", 0.2134, 0.4017, 0], ["Au", "2b", 0, 0, 0.5], ["Te", "8h", 0.0932, 0.696, 0]], "relaxed_in": "r²SCAN+rVV10", "starting_structure": "a calculated one from the Alexandria database"}, "ground_state": {"method": "r²SCAN+rVV10", "program": "dft", "energy_above_hull_meV_per_atom": 8, "magnetic_order": "none"}, "notes_on_the_results": {"notes": ["The free electrons' plasma energy is 1.66 eV (1.9 across c and 1.1 along c). The plasmon is given for light polarised across c, where the crystal conducts best. That polarisation's ε₁ first rises through zero at 0.47 eV, but with an ε₂ of 46 that is too damped to count as a plasmon. The lowest zero that is sharp, or has little loss, is the plasmon at 10.65 eV.", "Up to 8 eV, the mean ε₂ of the transitions between bands has a local peak of 9.3 at 4.5 eV. For light polarised across c, the ε₂ of the transitions between bands is already over 1 at 0.3 eV, the lowest energy that is looked at, so no onset is given. A clear window, in which it stays under 1 just above the plasmon, is looked for only where the plasmon lies under 5 eV.", "At 633 nm, by axis, ε is 1.0 + 3.6i across c and −1.7 + 4.5i along c. Depending on the polarisation, it reflects 21% across c and 40% along c, a contrast of 19 points.", "Between 0.5 and 5 eV, a small sphere of it in water absorbs with its most prominent peak at 1.80 eV, where its cross-section for each volume is 31 μm² per μm³ and ε is −1.1 + 4.3i for the polarisation that absorbs most. By 5 eV that cross-section has risen further, to 42. The sphere's plasmon needs ε₁ near −3.5 and a small ε₂.", "From 1.88 eV to 2.07 eV, ε₁ is negative for one polarisation and positive for another, and that is the widest of several such stretches. But to count as hyperbolic it has to be larger in size than ε₂ in both, and no such range is 0.05 eV wide. Within that stretch it comes nearest at 1.98 eV, where ε is 1.3 + 3.6i across c and −1.4 + 4.2i along c."]}, "run_times": {"this_property": ["r²SCAN+rVV10 single point with independent-particle optics (10 atoms, 180 k-points, 149 empty bands, k·p interpolation between the k-points): 47 min on 16 vCPUs (AMD EPYC)."]}}